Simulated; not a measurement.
{"material": "amorphous SiO₂/largely crystalline HfO₂ with an oxide layer of 50% Nb and 50% Ti", "family": "dipole layers between amorphous silica and largely crystalline hafnia", "design": {"dopant": "Nb", "codopant": "Ti", "share": 50}, "added_cations_1e14_per_cm2": {"Nb": 3.63, "Ti": 3.63}, "method": "Learned potentials made this structure. NEP89 quenched the two films, and PET-MAD relaxed them, and then, with every mass set to 25 u, melted the middle of the stack at 5000 K, held it at 3200 K for 4.5 ps, cooled it to 1400 K in 9 ps and then to 100 K, and relaxed it. r²SCAN at 500 eV (PAW, Γ point, dipole correction) then relaxed it for up to 12 steps, towards 0.12 eV/Å. Atoms tagged 0 stayed where the potentials put them, and those tagged 2 moved as one body. The undoped stacks' and crystalline oxides' values were calculated beforehand in the DFT code, with the same PAW files. A threshold shift is the vacuum step of a blank, which is the same stack with a layer of HfO₂, less this stack's.", "check_against_measurements": "This method missed its check: for six elements, differences between mean shifts were 0.32 V off, where 0.25 was allowed and predicting no change gives 0.44. That supports a large change's direction, and not its size. The other quantities are unchecked. No measured shift was compared for Nb. Measured with Ti alone, in other stacks: about +0.25 V for 1 nm of its oxide (Maeng et al., Applied Physics Letters 96, 082905, 2010).", "limits": "There is no silicon channel, gate metal or fixed charge, and the layer was put at the interface by hand. The potentials have no explicit long-range electrostatics. PET-MAD's energies favour large dipoles more than r²SCAN's do, so it probably exaggerates differences between layers. The slab's free faces can set its gap. The melt's height is fixed by an assumed volume for each oxide, which the added thickness mostly repeats.", "note": "This is one small glass. Its step scatters from glass to glass by 0.6 to 1.2 V, depending on the layer, so only the mean of many is a prediction. A state's shares are as the DFT code divides it among the atoms, and another division would give other shares.", "zero_of_the_shifts": "The blank only adds HfO₂ to HfO₂, which should shift nothing, yet its vacuum step lies 0.26 ± 0.05 V from that of the stack with no layer, for an unknown cause. So the zero of these shifts is unsure by about that much, and those from the blank were mostly more negative than the measured ones. This layer's mean shift is negative from the blank and positive from the stack with no layer, so the calculation doesn't show which way it moves a threshold.", "threshold_shift_of_all_cells_V": {"mean": -0.101, "standard_error": 0.06, "cells": 127, "mean_from_the_stack_with_no_layer": 0.162}, "r2SCAN": {"vacuum_step_hafnia_less_silica_eV": -1.313, "slab_gap_eV": 2.859, "highest_filled_state_shares": {"O": 0.94, "Si": 0.0, "Hf": 0.06, "Ti": 0.0, "Nb": 0.0}, "lowest_empty_state_shares": {"O": 0.22, "Si": 0.02, "Hf": 0.0, "Ti": 0.76, "Nb": 0.0}, "threshold_shift_V": -0.631, "largest_force_left_eV_per_angstrom": 0.068, "dopants": {"Nb": {"effective_coordination_number": 5.31, "oxygen_bond_angstrom": 1.965, "share_of_its_oxygens_on_Si": 0.1, "share_of_its_oxygens_on_Hf": 0.9}, "Ti": {"effective_coordination_number": 4.06, "oxygen_bond_angstrom": 1.863, "share_of_its_oxygens_on_Si": 0.28, "share_of_its_oxygens_on_Hf": 0.78}}, "Si_O_Si_bridges": 42, "oxygens_on_one_Si": 12, "O_O_bonds": 0}, "structure_from_the_learned_potentials": {"cell_angstrom": [10.5, 10.5, 30.0], "elements": "O O O O O Si Si O Si Si Si Si O O O O O O Si O O O Si O Si Si O Si Si O O O O O O Si O O O O Si O O O O Si Si Si O O O Si Si Si O O O O O O O Si O O O Si O O Si Si O O Hf Hf O Hf Hf O Hf O O O O O Hf O O O O Hf O O Hf Hf Hf Hf Hf O Hf O O Hf Hf O O O O O O O O Hf O O Hf O Hf O O O O O Hf O O Hf O O O O O Hf O O O O Hf O Hf O O O Hf O O O O Ti O O O O Ti O O Nb O Nb Nb O O O Nb O O O Ti O O Ti", "tags": "11100010101011010011110001001100010111001110101101010011110111000111000021212112221112111112212111112221211122222222222121111112212221112112122211111111111111111111111111", "positions_angstrom": [[8.489, 2.605, 16.478], [1.233, 8.07, 9.769], [9.205, 0.693, 14.205], [3.056, 2.138, 5.6], [9.836, 2.84, 7.893], [6.588, 8.017, 8.849], [9.546, 8.356, 11.739], [6.633, 6.939, 7.645], [2.823, 8.249, 9.603], [5.746, 5.693, 7.157], [7.58, 3.807, 12.773], [9.728, 3.36, 6.338], [9.302, 9.642, 10.789], [5.142, 0.706, 11.678], [7.892, 8.933, 8.695], [2.739, 1.861, 11.234], [4.562, 0.267, 6.767], [6.863, 2.815, 7.833], [7.051, 6.781, 11.821], [1.099, 3.824, 11.788], [7.262, 2.467, 11.903], [6.66, 7.268, 10.297], [1.737, 2.535, 6.434], [1.404, 1.349, 7.51], [3.181, 6.99, 7.013], [0.678, 6.595, 10.14], [0.522, 5.616, 8.842], [4.098, 9.515, 7.634], [9.949, 2.107, 13.859], [1.837, 9.611, 17.501], [2.936, 9.624, 8.785], [5.341, 8.984, 8.523], [10.031, 4.957, 6.463], [0.42, 1.58, 12.637], [1.696, 6.51, 6.612], [1.182, 2.254, 11.389], [3.696, 8.053, 10.94], [1.465, 9.688, 14.896], [3.284, 7.019, 8.647], [5.412, 4.876, 8.519], [3.714, 1.181, 12.352], [0.464, 1.845, 10.003], [7.611, 5.239, 11.914], [1.871, 3.975, 7.202], [6.424, 4.034, 13.846], [6.883, 3.196, 6.238], [1.806, 9.231, 13.351], [1.658, 5.077, 12.617], [3.531, 8.483, 6.511], [0.321, 2.618, 15.141], [0.426, 2.668, 5.478], [2.614, 9.748, 16.128], [5.512, 3.273, 8.633], [0.095, 1.511, 8.465], [9.804, 6.97, 10.885], [8.147, 7.866, 12.456], [1.724, 6.163, 11.354], [0.321, 8.803, 12.723], [6.562, 4.777, 6.108], [4.063, 2.272, 13.471], [7.272, 0.636, 10.04], [8.483, 10.194, 9.494], [9.449, 0.382, 8.367], [4.343, 6.039, 6.433], [8.344, 2.953, 5.63], [6.318, 1.581, 10.958], [5.518, 2.709, 10.109], [5.616, 6.893, 12.633], [0.892, 5.282, 7.303], [4.426, 1.811, 6.391], [4.299, 2.592, 7.814], [5.72, 2.302, 5.543], [7.379, 1.788, 24.092], [0.288, 2.548, 20.442], [2.126, 0.645, 24.512], [0.3, 7.832, 20.359], [3.878, 1.795, 24.092], [4.093, 9.395, 18.93], [0.331, 6.039, 15.838], [2.123, 5.898, 24.52], [0.376, 3.048, 22.513], [9.126, 8.338, 24.461], [5.635, 6.89, 20.544], [3.668, 8.516, 15.969], [5.732, 0.156, 19.106], [5.631, 0.645, 24.515], [3.496, 0.595, 15.966], [2.142, 4.276, 20.693], [1.944, 9.392, 20.702], [7.326, 2.741, 20.468], [5.613, 4.033, 20.906], [0.374, 5.574, 22.705], [3.874, 7.048, 24.089], [2.261, 0.202, 19.142], [9.127, 9.706, 22.983], [8.439, 7.809, 17.297], [7.324, 7.866, 20.448], [7.503, 3.858, 18.739], [10.495, 2.162, 17.047], [9.104, 6.748, 20.782], [9.124, 5.896, 24.522], [0.375, 1.791, 24.092], [5.628, 9.71, 22.987], [3.938, 1.393, 18.921], [5.626, 5.901, 24.519], [2.29, 6.91, 20.312], [7.398, 9.202, 18.806], [3.561, 3.952, 18.619], [7.379, 0.323, 22.694], [5.626, 3.087, 24.467], [9.127, 3.083, 24.475], [2.125, 9.712, 22.983], [2.123, 8.34, 24.455], [0.375, 8.3, 22.502], [7.377, 7.046, 24.092], [0.375, 0.327, 22.697], [9.126, 4.456, 23.0], [7.386, 3.046, 22.513], [5.622, 8.341, 24.461], [3.295, 5.116, 12.945], [3.877, 8.3, 22.503], [9.288, 5.743, 17.067], [3.926, 2.909, 20.404], [1.757, 5.688, 17.135], [9.102, 4.136, 20.828], [4.564, 3.954, 14.498], [7.635, 1.246, 18.866], [7.381, 8.295, 22.505], [3.875, 5.573, 22.706], [10.153, 7.866, 15.845], [3.88, 0.326, 22.699], [5.626, 4.461, 22.997], [2.128, 3.086, 24.467], [9.905, 0.277, 16.84], [9.056, 1.537, 20.805], [5.741, 9.418, 20.878], [0.374, 7.048, 24.089], [1.934, 1.888, 17.612], [4.055, 7.999, 20.371], [9.125, 0.64, 24.513], [9.886, 8.578, 18.681], [7.378, 5.572, 22.706], [2.123, 4.459, 22.996], [3.878, 3.048, 22.51], [8.036, 9.218, 15.91], [2.729, 7.883, 13.448], [7.739, 6.543, 18.83], [6.991, 2.654, 17.304], [0.367, 5.976, 19.271], [3.89, 6.648, 18.449], [9.113, 9.408, 20.883], [0.202, 0.818, 19.157], [9.034, 0.002, 19.391], [10.331, 3.51, 18.653], [3.067, 3.356, 15.75], [3.814, 2.199, 16.957], [4.399, 5.84, 15.379], [2.358, 5.43, 18.968], [9.08, 5.241, 19.197], [5.715, 1.204, 17.302], [2.132, 1.718, 20.634], [0.822, 5.51, 13.925], [4.616, 7.058, 16.688], [9.029, 3.391, 13.403], [2.81, 10.351, 12.753], [5.489, 3.391, 16.34], [9.588, 9.823, 15.381], [6.387, 7.362, 16.786], [5.678, 1.57, 20.555], [3.817, 6.947, 12.37]]}, "structure_after_r2SCAN": {"cell_angstrom": [10.5, 10.5, 30.0], "elements": "O O O O O Si Si O Si Si Si Si O O O O O O Si O O O Si O Si Si O Si Si O O O O O O Si O O O O Si O O O O Si Si Si O O O Si Si Si O O O O O O O Si O O O Si O O Si Si O O Hf Hf O Hf Hf O Hf O O O O O Hf O O O O Hf O O Hf Hf Hf Hf Hf O Hf O O Hf Hf O O O O O O O O Hf O O Hf O Hf O O O O O Hf O O Hf O O O O O Hf O O O O Hf O Hf O O O Hf O O O O Ti O O O O Ti O O Nb O Nb Nb O O O Nb O O O Ti O O Ti", "tags": "11100010101011010011110001001100010111001110101101010011110111000111000021212112221112111112212111112221211122222222222121111112212221112112122211111111111111111111111111", "positions_angstrom": [[8.13, 2.358, 16.384], [1.197, 8.073, 9.737], [9.013, 0.572, 14.099], [3.056, 2.138, 5.6], [9.836, 2.84, 7.893], [6.588, 8.017, 8.849], [9.426, 8.318, 11.666], [6.633, 6.939, 7.645], [2.79, 8.244, 9.594], [5.746, 5.693, 7.157], [7.411, 3.757, 12.781], [9.728, 3.36, 6.338], [9.197, 9.661, 10.803], [5.025, 0.615, 11.566], [7.892, 8.933, 8.695], [2.631, 1.786, 11.254], [4.562, 0.267, 6.767], [6.863, 2.815, 7.833], [6.949, 6.726, 11.804], [0.994, 3.795, 11.684], [7.107, 2.383, 11.961], [6.611, 7.243, 10.282], [1.737, 2.535, 6.434], [1.404, 1.349, 7.51], [3.181, 6.99, 7.013], [0.61, 6.614, 10.111], [0.522, 5.616, 8.842], [4.098, 9.515, 7.634], [9.744, 2.009, 13.837], [1.451, 9.415, 17.391], [2.936, 9.624, 8.785], [5.341, 8.984, 8.523], [10.031, 4.957, 6.463], [0.297, 1.574, 12.651], [1.696, 6.51, 6.612], [1.085, 2.209, 11.401], [3.623, 8.026, 10.948], [1.207, 9.525, 14.789], [3.284, 7.019, 8.647], [5.412, 4.876, 8.519], [3.619, 1.047, 12.314], [0.396, 1.792, 10.012], [7.501, 5.179, 11.907], [1.871, 3.975, 7.202], [6.238, 4.025, 13.83], [6.883, 3.196, 6.238], [1.678, 9.107, 13.277], [1.526, 5.022, 12.56], [3.531, 8.483, 6.511], [0.038, 2.521, 15.166], [0.426, 2.668, 5.478], [2.289, 9.565, 16.059], [5.512, 3.273, 8.633], [0.095, 1.511, 8.465], [9.685, 6.979, 10.751], [8.064, 7.798, 12.429], [1.608, 6.161, 11.348], [0.232, 8.69, 12.603], [6.562, 4.777, 6.108], [4.003, 2.092, 13.461], [7.216, 0.658, 9.991], [8.444, 10.221, 9.475], [9.449, 0.382, 8.367], [4.343, 6.039, 6.433], [8.344, 2.953, 5.63], [6.22, 1.533, 10.936], [5.477, 2.719, 10.111], [5.507, 6.816, 12.596], [0.892, 5.282, 7.303], [4.426, 1.811, 6.391], [4.299, 2.592, 7.814], [5.72, 2.302, 5.543], [6.963, 1.499, 23.994], [-0.102, 2.303, 20.357], [1.71, 0.355, 24.414], [-0.085, 7.569, 20.269], [3.462, 1.506, 23.994], [3.726, 9.103, 18.794], [-0.009, 5.816, 15.74], [1.707, 5.609, 24.422], [-0.04, 2.759, 22.415], [8.71, 8.049, 24.363], [5.262, 6.624, 20.448], [3.335, 8.332, 15.924], [5.337, -0.092, 18.992], [5.215, 0.355, 24.417], [3.153, 0.417, 15.9], [1.716, 4.002, 20.586], [1.528, 9.12, 20.588], [6.921, 2.499, 20.37], [5.204, 3.752, 20.794], [-0.042, 5.284, 22.607], [3.458, 6.759, 23.991], [1.859, -0.052, 19.05], [8.711, 9.416, 22.885], [8.121, 7.608, 17.181], [6.936, 7.627, 20.339], [7.142, 3.643, 18.651], [10.116, 1.921, 17.003], [8.7, 6.47, 20.68], [8.708, 5.607, 24.424], [-0.041, 1.502, 23.994], [5.211, 9.42, 22.889], [3.537, 1.101, 18.851], [5.21, 5.611, 24.421], [1.91, 6.635, 20.24], [7.046, 9.006, 18.711], [3.171, 3.671, 18.521], [6.962, 0.034, 22.596], [5.209, 2.797, 24.369], [8.711, 2.794, 24.377], [1.709, 9.423, 22.885], [1.707, 8.05, 24.357], [-0.041, 8.01, 22.404], [6.961, 6.756, 23.994], [-0.041, 0.037, 22.599], [8.71, 4.166, 22.902], [6.969, 2.757, 22.415], [5.206, 8.051, 24.363], [3.157, 5.01, 12.884], [3.461, 8.011, 22.405], [8.933, 5.558, 16.98], [3.527, 2.616, 20.308], [1.387, 5.471, 17.064], [8.691, 3.873, 20.737], [4.369, 3.816, 14.46], [7.246, 1.034, 18.77], [6.965, 8.006, 22.407], [3.459, 5.283, 22.608], [9.869, 7.652, 15.738], [3.463, 0.037, 22.601], [5.21, 4.171, 22.899], [1.712, 2.796, 24.369], [9.551, 0.032, 16.731], [8.656, 1.261, 20.719], [5.336, 9.152, 20.765], [-0.042, 6.758, 23.991], [1.567, 1.691, 17.525], [3.683, 7.728, 20.266], [8.709, 0.35, 24.415], [9.528, 8.327, 18.589], [6.962, 5.283, 22.608], [1.707, 4.17, 22.898], [3.462, 2.759, 22.412], [7.738, 8.981, 15.73], [2.613, 7.77, 13.412], [7.364, 6.34, 18.706], [6.638, 2.446, 17.218], [-0.014, 5.724, 19.187], [3.527, 6.368, 18.396], [8.711, 9.129, 20.791], [-0.196, 0.603, 19.043], [8.632, -0.215, 19.338], [9.946, 3.276, 18.578], [2.778, 3.174, 15.616], [3.43, 2.036, 16.882], [4.119, 5.682, 15.35], [1.973, 5.18, 18.89], [8.683, 5.025, 19.117], [5.309, 1.041, 17.239], [1.726, 1.45, 20.549], [0.655, 5.408, 13.849], [4.275, 6.891, 16.669], [8.854, 3.333, 13.419], [2.696, 10.23, 12.713], [5.183, 3.235, 16.284], [9.288, 9.626, 15.244], [6.024, 7.257, 16.753], [5.292, 1.297, 20.459], [3.704, 6.853, 12.332]]}, "run_times": ["melt and quench of 2 cells with the learned potential PET-MAD, 64 runs (170 atoms): 3,146 to 6,176 s each on 4 vCPUs (AMD EPYC, Intel Xeon).", "r²SCAN relaxation, 128 runs (170 atoms): 121 to 944 s each on 16 vCPUs (AMD EPYC, Intel Xeon).", "HSE06 single point, 4 runs (170 atoms): 525 to 1,645 s each on 16 vCPUs (AMD EPYC, Intel Xeon)."]}